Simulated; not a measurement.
{"formula": "SrCu2GeP", "space_group": "I4mm", "property": "orbital make-up of the electronic states", "method": {"name": "r²SCAN, with Löwdin's projections of the states", "program": "our DFT code", "known_error": "In our tests on 61 crystals, our DFT code and VASP agreed within 0.05 eV on a centre and 1 point on a share nine times in ten, but another choice of orbitals often changes a share by 10 to 60% of itself, and typically moves a centre by 0.1 eV, or by 0.3 for an early metal's d and 0.7 for a metal's p."}, "notes": ["Our DFT code projects the states on free atoms' orbitals, made orthogonal by Löwdin's method, and our own script averages over energy, so counts and shares are approximate.", "A shell's centre is the mean energy of the middle 80% of its filled states, over all its element's atoms, and its marks are the means around their 10% and 90% points. Its count includes its share of the bonds, so a formally empty shell has one too.", "Energies are from the Fermi level, and states are counted down to −12 eV, or −17 for Ge 4s, Ge 4p and P 3p. A shell may have gaps between its marks, so its centre is a mean and needn't be a level. Weight in a distant band can pull a mark far out, and the centre too.", "Densities of states are of both spins, and are converged to about 5%, except beside narrow peaks and in dips. Those at the Fermi level are averaged over about 0.1 eV, so beside a steep edge they take in its tail.", "The rest of the states lies in shells that aren't named, such as most elements' outer s, or in no orbital, as between the atoms. Most metals' empty p shells aren't projected on, so their neighbours' counts and shares take in part of that weight.", "The empty d shell of Sr is projected on for the shares, and not for the counts.", "The d shell of Sr is wide enough to take in part of the neighbours' states, so its weight at the Fermi level can be too high."], "structure": {"cell": {"a": 4.159, "c": 10.081}, "sites": [["Sr", "2a", 0, 0, 0], ["Cu", "4b", 0, 0.5, 0.2452], ["Ge", "2a", 0, 0, 0.3747], ["P", "2a", 0, 0, 0.6201]], "relaxed_in": "r²SCAN", "starting_structure": "a calculated one from the Open Quantum Materials Database"}, "values": {"filled_shells": {"Cu 3d": {"electrons_per_atom": 9.7, "centre_eV": -3.4, "lower_mark_eV": -4.5, "upper_mark_eV": -2.2}, "Ge 4s": {"electrons_per_atom": 1.6, "centre_eV": -8.88, "lower_mark_eV": -11.3, "upper_mark_eV": -3.2}, "Ge 4p": {"electrons_per_atom": 3.5, "centre_eV": -3.12, "lower_mark_eV": -6.3, "upper_mark_eV": -0.6}, "P 3p": {"electrons_per_atom": 4.2, "centre_eV": -3.93, "lower_mark_eV": -6.3, "upper_mark_eV": -1.3}}, "states_at_the_fermi_level_per_eV_per_atom": 0.23, "mean_states_per_eV_per_atom_in_ranges_from_the_fermi_level": {"−1.5 to 0 eV": 0.35, "−0.3 to 0 eV": 0.26, "0 to 0.3 eV": 0.22, "0 to 1.5 eV": 0.25}, "shares_at_the_fermi_level_percent": {"Ge 4p": 39, "Cu 3d": 18, "Sr 4d": 16, "P 3p": 15, "Ge 4s": 2, "the rest": 9}, "states_at_the_fermi_level_per_eV_per_atom_of_its_element": {"Sr 4d": 0.19, "Cu 3d": 0.11, "Ge 4s": 0.019, "Ge 4p": 0.45, "P 3p": 0.18}}, "ground_state": {"method": "r²SCAN", "program": "our DFT code", "energy_above_hull_meV_per_atom": 35, "magnetic_order": "none"}, "notes_on_the_results": {"notes": ["Within 1.5 eV of the Fermi level the density of states, per eV and atom and averaged over about 0.1 eV, is highest (0.67) at the lower end of that range. Within 1.5 eV of the Fermi level it is lowest (0.13) at +0.75 eV."]}, "run_times": {"this_property": ["Our DFT code, r²SCAN single point with density of states, 2 runs (5 atoms, 9×9×9 k-mesh, 17×17×17 k-mesh for the density of states): 49 s each on 4 vCPUs (AMD EPYC).", "Of these, the runs added for the analysis of the shells (methods run: r²SCAN) used 3.3 vCPU-minutes.", "Of these, the runs added for the analysis of the Fermi level (methods run: r²SCAN) used 3.3 vCPU-minutes.", "A calculation may also rest on runs that weren't added for it."]}}